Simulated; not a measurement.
{"material": "amorphous SiO₂/largely crystalline HfO₂ with an oxide layer of 50% Mo and 50% Pr", "family": "dipole layers between amorphous silica and largely crystalline hafnia", "design": {"dopant": "Pr", "codopant": "Mo", "share": 50}, "added_cations_1e14_per_cm2": {"Mo": 3.63, "Pr": 3.63}, "method": "Learned potentials made this structure. NEP89 quenched the two films, and PET-MAD relaxed them, and then, with every mass set to 25 u, melted the middle of the stack at 5000 K, held it at 3200 K for 4.5 ps, cooled it to 1400 K in 9 ps and then to 100 K, and relaxed it. r²SCAN in our DFT code at 500 eV (PAW, Γ point, dipole correction) then relaxed it for up to 12 steps, towards 0.12 eV/Å. Atoms tagged 0 stayed where the potentials put them, and those tagged 2 moved as one body. The undoped stacks' and crystalline oxides' values were calculated beforehand in our DFT code, with the same PAW files. A threshold shift is the vacuum step of a blank, which is the same stack with a layer of HfO₂, less this stack's. The learned potential is poor for open 4f shells, so it melted La in place of Pr, and only the DFT relaxation tells the two apart. There Pr is trivalent, with its 4f electrons held in the core, so their levels are left out of the gap.", "check_against_measurements": "This method missed its check: for six elements, differences between mean shifts were 0.32 V off, where 0.25 was allowed and predicting no change gives 0.44. That supports a large change's direction, and not its size. The other quantities are unchecked. No measured shift was compared for Mo. No measured shift was compared for Pr.", "limits": "There is no silicon channel, gate metal or fixed charge, and the layer was put at the interface by hand. The potentials have no explicit long-range electrostatics. PET-MAD's energies favour large dipoles more than r²SCAN's do, so it probably exaggerates differences between layers. The slab's free faces can set its gap. The melt's height is fixed by an assumed volume for each oxide, which the added thickness mostly repeats.", "note": "This is one small glass. Its step scatters from glass to glass by 0.6 to 1.2 V, depending on the layer, so only the mean of many is a prediction. A state's shares are as our DFT code divides it among the atoms, and another division would give other shares.", "caution": "Some of these results are doubtful; see the notes after them.", "zero_of_the_shifts": "The blank only adds HfO₂ to HfO₂, which should shift nothing, yet its vacuum step lies 0.26 ± 0.05 V from that of the stack with no layer, for an unknown cause. So the zero of these shifts is unsure by about that much, and those from the blank were mostly more negative than the measured ones.", "threshold_shift_of_all_cells_V": {"mean": -0.447, "standard_error": 0.077, "cells": 127, "mean_from_the_stack_with_no_layer": -0.185}, "r2SCAN": {"vacuum_step_hafnia_less_silica_eV": -1.279, "slab_gap_eV": 2.971, "highest_filled_state_shares": {"Si": 0.03, "O": 0.96, "Hf": 0.0, "Pr": 0.01, "Mo": 0.0}, "lowest_empty_state_shares": {"Si": 0.01, "O": 0.42, "Hf": 0.02, "Pr": 0.01, "Mo": 0.54}, "threshold_shift_V": -0.249, "largest_force_left_eV_per_angstrom": 0.079, "dopants": {"Mo": {"effective_coordination_number": 3.89, "oxygen_bond_angstrom": 1.766, "share_of_its_oxygens_on_Si": 0.06, "share_of_its_oxygens_on_Hf": 0.25}, "Pr": {"effective_coordination_number": 5.92, "oxygen_bond_angstrom": 2.419, "share_of_its_oxygens_on_Si": 0.35, "share_of_its_oxygens_on_Hf": 0.2}}, "Si_O_Si_bridges": 44, "oxygens_on_one_Si": 8, "O_O_bonds": 0}, "structure_from_the_learned_potentials": {"cell_angstrom": [10.5, 10.5, 30.0], "elements": "Si O O O O O O O O O Si O Si O O Si Si Si O O O O Si O O O O O Si O O Si O O O Si Si O O O O O O O O Si O Si O O Si Si Si O Si Si Si Si O O Si O O Si O O O Si O O Si O O O Hf Hf Hf O O Hf Hf O O O O Hf O O O Hf O O Hf O O O Hf O O Hf Hf Hf O Hf O O O O Hf O Hf O O O Hf Hf O O O O Hf O Hf O Hf O O O O Hf O O O O O O O Hf O O O O Hf Hf O Pr O O O O Mo Mo O O O O Pr O O O O O O Mo O Mo O Pr O Pr", "tags": "10111111100010110000100100100100111111000100100010111111100011001100011121121111111122221112121212122121122122222111212221212212122211211121122211111111111111111111111111", "positions_angstrom": [[6.82, 4.31, 11.52], [1.604, 3.578, 8.547], [9.076, 1.709, 9.321], [10.462, 3.386, 10.663], [7.588, 5.675, 12.056], [8.08, 9.856, 9.914], [6.85, 0.281, 12.252], [5.764, 4.766, 10.363], [5.541, 9.393, 10.434], [5.848, 6.997, 8.91], [1.526, 3.075, 7.014], [8.261, 9.441, 5.283], [9.25, 2.362, 10.762], [1.726, 1.472, 6.949], [0.188, 9.415, 12.747], [0.446, 7.798, 12.86], [8.939, 3.014, 5.929], [4.393, 4.19, 6.956], [9.164, 0.213, 7.406], [5.529, 4.785, 5.898], [4.078, 1.096, 10.327], [5.599, 0.946, 6.112], [9.341, 0.075, 5.789], [5.437, 6.327, 17.056], [7.541, 5.536, 7.468], [2.897, 3.779, 6.351], [4.008, 1.874, 12.843], [0.413, 10.182, 5.527], [8.28, 0.438, 8.727], [1.859, 7.432, 12.115], [4.138, 5.215, 8.189], [7.196, 8.347, 5.915], [1.466, 5.314, 10.602], [7.436, 8.23, 11.785], [0.42, 9.991, 10.151], [0.408, 0.104, 11.671], [1.51, 9.114, 9.334], [4.735, 3.666, 15.321], [1.435, 9.415, 7.767], [3.192, 10.084, 5.878], [8.231, 4.339, 5.226], [9.694, 1.194, 11.816], [5.116, 2.912, 7.652], [6.744, 0.899, 8.442], [8.342, 6.75, 9.72], [7.1, 5.345, 5.908], [7.702, 2.66, 6.953], [7.386, 6.855, 8.411], [2.959, 9.338, 10.002], [7.171, 6.848, 5.228], [1.418, 3.804, 10.138], [4.858, 5.849, 9.504], [3.142, 1.697, 11.528], [7.892, 3.185, 11.088], [4.326, 10.131, 9.708], [8.325, 6.97, 11.338], [6.979, 9.652, 11.135], [1.708, 10.411, 6.51], [7.702, 8.119, 7.445], [9.097, 1.572, 5.138], [7.92, 2.606, 16.776], [10.485, 5.97, 17.35], [4.488, 10.1, 8.108], [6.295, 1.896, 7.25], [1.317, 7.533, 9.521], [1.837, 0.802, 11.898], [5.653, 8.899, 5.933], [4.717, 10.113, 6.498], [10.487, 3.394, 6.44], [2.618, 3.088, 10.915], [2.146, 6.739, 10.676], [3.744, 6.552, 10.426], [4.672, 5.968, 24.862], [3.9, 7.627, 19.119], [5.138, 5.971, 19.519], [6.11, 9.471, 23.336], [10.38, 2.608, 19.388], [6.381, 5.998, 21.222], [6.44, 7.684, 19.288], [7.582, 0.659, 20.766], [2.536, 7.701, 20.68], [7.651, 8.834, 16.725], [6.405, 2.522, 21.142], [8.876, 2.261, 20.665], [2.23, 5.97, 24.811], [0.86, 2.47, 23.33], [9.922, 9.47, 24.862], [4.996, 0.721, 23.044], [1.207, 4.146, 19.137], [7.816, 4.256, 20.757], [8.609, 0.06, 18.809], [10.245, 7.72, 23.048], [5.188, 9.292, 19.436], [4.997, 7.719, 23.049], [1.856, 3.82, 14.123], [10.246, 4.221, 23.046], [10.362, 9.408, 19.652], [2.23, 2.47, 24.804], [3.681, 5.959, 20.98], [8.776, 4.219, 24.439], [6.113, 2.47, 23.34], [2.585, 4.202, 20.662], [9.922, 5.97, 24.862], [7.807, 7.698, 20.778], [6.365, 9.386, 21.212], [4.996, 4.219, 23.048], [2.272, 0.718, 22.848], [1.195, 7.855, 19.132], [0.861, 5.971, 23.336], [2.23, 9.474, 24.809], [3.524, 4.218, 24.436], [7.481, 2.473, 24.818], [7.524, 4.216, 22.855], [2.226, 9.952, 16.964], [5.314, 2.64, 19.309], [10.338, 6.008, 19.423], [7.524, 0.725, 22.855], [3.679, 2.406, 20.822], [7.523, 7.72, 22.854], [4.671, 9.469, 24.86], [3.524, 0.718, 24.434], [1.117, 2.521, 21.17], [6.11, 5.969, 23.338], [6.477, 4.391, 19.306], [3.525, 7.718, 24.438], [7.481, 9.473, 24.809], [7.888, 1.092, 15.9], [2.274, 4.222, 22.85], [1.14, 9.432, 21.218], [8.775, 7.719, 24.438], [9.924, 2.468, 24.859], [10.245, 0.719, 23.044], [3.686, 1.308, 18.544], [8.92, 9.538, 21.062], [4.671, 2.467, 24.862], [5.196, 9.401, 17.364], [9.416, 2.375, 17.479], [2.425, 0.835, 20.72], [7.481, 5.971, 24.811], [9.207, 7.756, 19.232], [1.162, 6.008, 21.064], [2.273, 7.72, 22.854], [0.861, 9.47, 23.334], [8.776, 0.719, 24.439], [9.204, 4.316, 19.249], [0.264, 4.136, 16.123], [0.869, 0.732, 19.293], [4.219, 0.919, 15.638], [6.138, 7.803, 14.847], [3.54, 7.926, 15.68], [8.545, 10.232, 17.016], [3.0, 0.999, 16.873], [0.445, 7.33, 14.391], [3.996, 4.262, 19.115], [3.581, 9.646, 20.627], [2.44, 5.384, 16.191], [5.878, 1.548, 13.84], [6.054, 0.652, 19.439], [8.103, 3.811, 15.705], [10.183, 9.715, 16.787], [8.922, 5.998, 21.023], [6.58, 2.511, 17.622], [6.202, 3.779, 12.915], [5.155, 7.925, 16.3], [1.816, 2.289, 16.548], [3.277, 4.594, 14.816], [4.108, 5.786, 13.844], [6.474, 5.337, 14.607], [9.782, 7.052, 11.987], [1.298, 7.703, 16.457]]}, "structure_after_r2SCAN": {"cell_angstrom": [10.5, 10.5, 30.0], "elements": "Si O O O O O O O O O Si O Si O O Si Si Si O O O O Si O O O O O Si O O Si O O O Si Si O O O O O O O O Si O Si O O Si Si Si O Si Si Si Si O O Si O O Si O O O Si O O Si O O O Hf Hf Hf O O Hf Hf O O O O Hf O O O Hf O O Hf O O O Hf O O Hf Hf Hf O Hf O O O O Hf O Hf O O O Hf Hf O O O O Hf O Hf O Hf O O O O Hf O O O O O O O Hf O O O O Hf Hf O Pr O O O O Mo Mo O O O O Pr O O O O O O Mo O Mo O Pr O Pr", "tags": "10111111100010110000100100100100111111000100100010111111100011001100011121121111111122221112121212122121122122222111212221212212122211211121122211111111111111111111111111", "positions_angstrom": [[6.909, 4.344, 11.493], [1.604, 3.578, 8.547], [9.072, 1.697, 9.351], [10.537, 3.283, 10.721], [7.706, 5.71, 11.988], [8.093, 9.833, 9.888], [6.933, 0.33, 12.211], [5.893, 4.746, 10.285], [5.559, 9.4, 10.456], [5.848, 6.997, 8.91], [1.526, 3.075, 7.014], [8.261, 9.441, 5.283], [9.295, 2.298, 10.806], [1.726, 1.472, 6.949], [0.35, 9.398, 12.825], [0.527, 7.763, 12.786], [8.939, 3.014, 5.929], [4.393, 4.19, 6.956], [9.164, 0.213, 7.406], [5.529, 4.785, 5.898], [4.086, 1.099, 10.253], [5.599, 0.946, 6.112], [9.341, 0.075, 5.789], [5.716, 6.848, 16.747], [7.541, 5.536, 7.468], [2.897, 3.779, 6.351], [4.076, 1.847, 12.776], [0.413, 10.182, 5.527], [8.28, 0.438, 8.727], [1.935, 7.422, 12.047], [4.138, 5.215, 8.189], [7.196, 8.347, 5.915], [1.433, 5.293, 10.6], [7.482, 8.244, 11.768], [0.45, 9.851, 10.202], [0.481, 0.053, 11.678], [1.558, 9.056, 9.32], [4.899, 4.278, 15.242], [1.435, 9.415, 7.767], [3.192, 10.084, 5.878], [8.231, 4.339, 5.226], [9.73, 1.098, 11.83], [5.116, 2.912, 7.652], [6.744, 0.899, 8.442], [8.392, 6.77, 9.669], [7.1, 5.345, 5.908], [7.702, 2.66, 6.953], [7.386, 6.855, 8.411], [2.994, 9.302, 10.002], [7.171, 6.848, 5.228], [1.448, 3.778, 10.144], [4.905, 5.809, 9.49], [3.198, 1.708, 11.478], [7.963, 3.153, 11.186], [4.349, 10.116, 9.703], [8.39, 7.024, 11.266], [7.006, 9.673, 11.128], [1.708, 10.411, 6.51], [7.702, 8.119, 7.445], [9.097, 1.572, 5.138], [8.234, 3.201, 16.352], [10.709, 6.656, 17.004], [4.488, 10.1, 8.108], [6.295, 1.896, 7.25], [1.431, 7.46, 9.432], [1.873, 0.826, 11.832], [5.653, 8.899, 5.933], [4.717, 10.113, 6.498], [10.487, 3.394, 6.44], [2.701, 3.12, 10.883], [2.2, 6.676, 10.632], [3.795, 6.441, 10.458], [5.006, 6.672, 24.409], [4.219, 8.332, 18.635], [5.461, 6.647, 19.046], [6.445, 10.176, 22.883], [10.722, 3.317, 18.91], [6.705, 6.687, 20.762], [6.752, 8.384, 18.84], [7.916, 1.35, 20.313], [2.862, 8.403, 20.218], [7.936, 9.358, 16.279], [6.738, 3.217, 20.695], [9.206, 2.912, 20.169], [2.564, 6.674, 24.358], [1.194, 3.175, 22.877], [10.257, 10.174, 24.409], [5.33, 1.425, 22.591], [1.524, 4.875, 18.746], [8.131, 4.94, 20.309], [8.893, 0.672, 18.297], [10.579, 8.425, 22.595], [5.501, 9.996, 18.997], [5.331, 8.423, 22.596], [2.109, 4.372, 13.843], [10.58, 4.925, 22.593], [10.687, 10.104, 19.213], [2.564, 3.175, 24.351], [4.003, 6.67, 20.505], [9.11, 4.923, 23.986], [6.448, 3.174, 22.888], [2.916, 4.899, 20.23], [10.257, 6.674, 24.409], [8.122, 8.395, 20.328], [6.692, 10.08, 20.758], [5.33, 4.923, 22.595], [2.606, 1.422, 22.396], [1.518, 8.545, 18.661], [1.195, 6.675, 22.883], [2.564, 10.178, 24.356], [3.858, 4.922, 23.984], [7.815, 3.177, 24.365], [7.858, 4.92, 22.402], [2.39, 10.576, 16.584], [5.631, 3.325, 18.886], [10.646, 6.682, 19.026], [7.858, 1.43, 22.402], [4.021, 3.118, 20.44], [7.857, 8.424, 22.401], [5.005, 10.173, 24.407], [3.858, 1.422, 23.981], [1.45, 3.2, 20.712], [6.444, 6.673, 22.885], [6.794, 5.059, 18.86], [3.859, 8.423, 23.985], [7.815, 10.178, 24.356], [8.155, 1.69, 15.487], [2.608, 4.926, 22.397], [1.462, 10.121, 20.759], [9.109, 8.424, 23.985], [10.258, 3.173, 24.406], [10.579, 1.424, 22.591], [3.881, 1.883, 18.289], [9.246, 10.256, 20.614], [5.006, 3.172, 24.41], [5.539, 10.041, 16.904], [9.721, 3.072, 17.04], [2.771, 1.539, 20.258], [7.815, 6.675, 24.358], [9.529, 8.454, 18.821], [1.491, 6.733, 20.652], [2.607, 8.424, 22.401], [1.195, 10.174, 22.881], [9.11, 1.424, 23.986], [9.52, 4.994, 18.838], [0.408, 4.908, 15.59], [1.178, 1.417, 18.826], [4.391, 1.636, 15.495], [6.339, 8.268, 14.535], [3.78, 8.486, 15.406], [8.831, 10.763, 16.532], [3.096, 1.658, 16.632], [0.485, 7.171, 14.275], [4.308, 4.923, 18.678], [3.91, 10.312, 20.223], [2.633, 6.032, 15.917], [6.022, 1.765, 13.708], [6.368, 1.345, 18.995], [8.397, 4.409, 15.272], [10.447, 10.25, 16.191], [9.23, 6.688, 20.594], [6.882, 3.166, 17.181], [6.214, 3.952, 12.883], [5.408, 8.47, 15.997], [1.97, 2.996, 16.32], [3.483, 5.169, 14.609], [4.371, 6.292, 13.601], [6.616, 5.766, 14.422], [9.866, 7.126, 11.851], [1.544, 8.305, 16.125]]}, "notes_on_the_results": {"known_limit": "Where our DFT code holds a lanthanide's 4f shell in the core, it uses pslibrary's PAW files with an added f projector. That projector was set by agreement with VASP, so a repeat in VASP isn't wholly independent. "}, "run_times": ["melt and quench of 2 cells with the learned potential PET-MAD, 64 runs (170 atoms): 4,188 to 8,327 s each on 4 vCPUs (AMD EPYC).", "r²SCAN relaxation in our DFT code, 128 runs (170 atoms): 178 to 1,289 s each on 16 vCPUs (AMD EPYC, Intel Xeon).", "HSE06 single point in our DFT code, 4 runs (170 atoms): 519 to 1,327 s each on 16 vCPUs (AMD EPYC, Intel Xeon)."]}